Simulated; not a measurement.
{"formula": "VP2O6", "space_group": "C2/c", "property": "infrared spectrum", "method": {"name": "r²SCAN+U (U = 1 eV on V), from the harmonic vibrations at Γ and the Born charges, with those charges from Berry phases, and with the electronic permittivity in HSE06", "program": "dft", "known_error": "In our tests of r²SCAN on 200 measured infrared and Raman lines of 41 crystals, half of the frequencies were within 1.6% and nine in ten within 7%, soft ones worst, but no intensity was compared with a measurement; none of those tests was on a magnet."}, "notes": ["In our tests HSE06's electronic permittivity was 5% below the measured one in MnO, and 7 to 25% below PBEsol+U's in four oxides.", "By symmetry, the optical modes are 13Ag + 14Bg, seen in Raman spectra alone; and 12Au + 12Bu, seen in infrared spectra alone.", "Only a few kinds of bond are examined in naming a mode's motion, so it may also stretch others.", "The lines are at their harmonic, transverse frequencies. Stability away from Γ wasn't calculated. Intensities are areas, averaged over directions and for a mole of the formula as it's written. A relative one has the largest as 100, and is null where symmetry forbids the line. Brackets give the direction of the field that is absorbed. Only the main shares of the kinetic energy are given.", "The remaining notes are on the crystal's structure and ground state.", "In our tests on oxides, the gap in r²SCAN with a U missed measured ones by 0.5 eV on average, and was about as often too wide as too narrow.", "r²SCAN+U can choose the wrong magnetic order, or give one to a crystal that really has none."], "caution": "The crystal's structure or ground state is in some doubt; see the notes after the results.", "values": {"infrared_active_lines": 24, "strongest_line_cm-1": 882, "its_intensity_km_per_mol": 1503, "total_intensity_km_per_mol": 6865, "highest_polar_longitudinal_frequency_cm-1": 1355, "lines": [{"frequency_cm-1": 96, "symmetry": "Ag", "relative_intensity": null, "raman_active": true, "kinetic_energy": "O 80%, P 20%"}, {"frequency_cm-1": 99, "symmetry": "Bu (⊥ b)", "relative_intensity": 0, "raman_active": false, "kinetic_energy": "O 92%"}, {"frequency_cm-1": 105, "symmetry": "Bg", "relative_intensity": null, "raman_active": true, "kinetic_energy": "O 70%, P 28%"}, {"frequency_cm-1": 137, "symmetry": "Au (∥ b)", "relative_intensity": 1, "raman_active": false, "kinetic_energy": "O 69%, V 19%"}, {"frequency_cm-1": 151, "symmetry": "Ag", "relative_intensity": null, "raman_active": true, "kinetic_energy": "O 50%, V 26%, P 23%"}, {"frequency_cm-1": 152, "symmetry": "Bg", "relative_intensity": null, "raman_active": true, "kinetic_energy": "V 43%, O 40%, P 17%"}, {"frequency_cm-1": 174, "symmetry": "Ag", "relative_intensity": null, "raman_active": true, "kinetic_energy": "O 65%, P 35%"}, {"frequency_cm-1": 179, "symmetry": "Bu (⊥ b)", "relative_intensity": 0, "raman_active": false, "kinetic_energy": "O 77%, V 15%"}, {"frequency_cm-1": 198, "symmetry": "Ag", "relative_intensity": null, "raman_active": true, "kinetic_energy": "O 62%, V 26%"}, {"frequency_cm-1": 224, "symmetry": "Bg", "relative_intensity": null, "raman_active": true, "kinetic_energy": "V 69%, O 29%"}, {"frequency_cm-1": 247, "symmetry": "Bu (⊥ b)", "relative_intensity": 0, "raman_active": false, "kinetic_energy": "V 49%, O 39%"}, {"frequency_cm-1": 273, "symmetry": "Au (∥ b)", "relative_intensity": 0, "raman_active": false, "kinetic_energy": "O 73%, V 18%"}, {"frequency_cm-1": 289, "symmetry": "Bg", "relative_intensity": null, "raman_active": true, "kinetic_energy": "O 67%, V 25%"}, {"frequency_cm-1": 302, "symmetry": "Ag", "relative_intensity": null, "raman_active": true, "kinetic_energy": "O 64%, V 32%"}, {"frequency_cm-1": 308, "symmetry": "Bg", "relative_intensity": null, "raman_active": true, "kinetic_energy": "O 74%, V 17%"}, {"frequency_cm-1": 309, "symmetry": "Bu (⊥ b)", "relative_intensity": 11, "raman_active": false, "kinetic_energy": "O 55%, V 38%"}, {"frequency_cm-1": 310, "symmetry": "Au (∥ b)", "relative_intensity": 0, "raman_active": false, "kinetic_energy": "O 86%"}, {"frequency_cm-1": 357, "symmetry": "Au (∥ b)", "relative_intensity": 5, "raman_active": false, "kinetic_energy": "O 69%, V 27%"}, {"frequency_cm-1": 362, "symmetry": "Bg", "relative_intensity": null, "raman_active": true, "kinetic_energy": "O 73%, V 18%"}, {"frequency_cm-1": 367, "symmetry": "Bg", "relative_intensity": null, "raman_active": true, "kinetic_energy": "O 77%, V 18%"}, {"frequency_cm-1": 368, "symmetry": "Ag", "relative_intensity": null, "raman_active": true, "kinetic_energy": "O 94%"}, {"frequency_cm-1": 374, "symmetry": "Au (∥ b)", "relative_intensity": 0, "raman_active": false, "kinetic_energy": "O 79%, P 18%"}, {"frequency_cm-1": 389, "symmetry": "Bu (⊥ b)", "relative_intensity": 5, "raman_active": false, "kinetic_energy": "O 70%, V 24%"}, {"frequency_cm-1": 396, "symmetry": "Bu (⊥ b)", "relative_intensity": 6, "raman_active": false, "kinetic_energy": "O 68%, P 25%"}, {"frequency_cm-1": 401, "symmetry": "Ag", "relative_intensity": null, "raman_active": true, "kinetic_energy": "O 70%, P 20%"}, {"frequency_cm-1": 460, "symmetry": "Bg", "relative_intensity": null, "raman_active": true, "kinetic_energy": "O 60%, P 34%"}, {"frequency_cm-1": 468, "symmetry": "Bu (⊥ b)", "relative_intensity": 65, "raman_active": false, "kinetic_energy": "O 63%, P 29%"}, {"frequency_cm-1": 480, "symmetry": "Au (∥ b)", "relative_intensity": 0, "raman_active": false, "kinetic_energy": "O 67%, P 28%"}, {"frequency_cm-1": 484, "symmetry": "Ag", "relative_intensity": null, "raman_active": true, "kinetic_energy": "O 68%, P 30%"}, {"frequency_cm-1": 512, "symmetry": "Au (∥ b)", "relative_intensity": 22, "raman_active": false, "kinetic_energy": "O 68%, P 32%"}, {"frequency_cm-1": 560, "symmetry": "Bg", "relative_intensity": null, "raman_active": true, "kinetic_energy": "O 85%"}, {"frequency_cm-1": 562, "symmetry": "Bu (⊥ b)", "relative_intensity": 2, "raman_active": false, "kinetic_energy": "O 65%, P 31%"}, {"frequency_cm-1": 566, "symmetry": "Ag", "relative_intensity": null, "raman_active": true, "kinetic_energy": "O 67%, P 32%"}, {"frequency_cm-1": 567, "symmetry": "Au (∥ b)", "relative_intensity": 4, "raman_active": false, "kinetic_energy": "O 97%"}, {"frequency_cm-1": 569, "symmetry": "Bg", "relative_intensity": null, "raman_active": true, "kinetic_energy": "O 82%, P 18%"}, {"frequency_cm-1": 690, "symmetry": "Bu (⊥ b)", "relative_intensity": 11, "raman_active": false, "kinetic_energy": "O 65%, P 34%"}, {"frequency_cm-1": 716, "symmetry": "Ag", "relative_intensity": null, "raman_active": true, "kinetic_energy": "O 69%, P 31%"}, {"frequency_cm-1": 770, "symmetry": "Au (∥ b)", "relative_intensity": 0, "raman_active": false, "kinetic_energy": "P 84%, O 16%", "motion": "stretches P–O"}, {"frequency_cm-1": 774, "symmetry": "Bg", "relative_intensity": null, "raman_active": true, "kinetic_energy": "P 83%, O 17%", "motion": "stretches P–O"}, {"frequency_cm-1": 882, "symmetry": "Bu (⊥ b)", "relative_intensity": 100, "raman_active": false, "kinetic_energy": "O 85%", "motion": "stretches P–O"}, {"frequency_cm-1": 885, "symmetry": "Ag", "relative_intensity": null, "raman_active": true, "kinetic_energy": "O 85%", "motion": "stretches P–O"}, {"frequency_cm-1": 1046, "symmetry": "Bg", "relative_intensity": null, "raman_active": true, "kinetic_energy": "O 76%, P 24%", "motion": "stretches P–O"}, {"frequency_cm-1": 1048, "symmetry": "Au (∥ b)", "relative_intensity": 35, "raman_active": false, "kinetic_energy": "O 73%, P 27%", "motion": "stretches P–O"}, {"frequency_cm-1": 1060, "symmetry": "Au (∥ b)", "relative_intensity": 7, "raman_active": false, "kinetic_energy": "O 98%", "motion": "stretches P–O"}, {"frequency_cm-1": 1070, "symmetry": "Bg", "relative_intensity": null, "raman_active": true, "kinetic_energy": "O 92%", "motion": "stretches P–O"}, {"frequency_cm-1": 1110, "symmetry": "Bu (⊥ b)", "relative_intensity": 57, "raman_active": false, "kinetic_energy": "O 68%, P 31%", "motion": "stretches P–O"}, {"frequency_cm-1": 1159, "symmetry": "Ag", "relative_intensity": null, "raman_active": true, "kinetic_energy": "O 67%, P 33%", "motion": "stretches P–O"}, {"frequency_cm-1": 1251, "symmetry": "Bg", "relative_intensity": null, "raman_active": true, "kinetic_energy": "O 58%, P 42%", "motion": "stretches P–O"}, {"frequency_cm-1": 1254, "symmetry": "Ag", "relative_intensity": null, "raman_active": true, "kinetic_energy": "O 59%, P 41%", "motion": "stretches P–O"}, {"frequency_cm-1": 1262, "symmetry": "Au (∥ b)", "relative_intensity": 76, "raman_active": false, "kinetic_energy": "O 59%, P 41%", "motion": "stretches P–O"}, {"frequency_cm-1": 1274, "symmetry": "Bu (⊥ b)", "relative_intensity": 45, "raman_active": false, "kinetic_energy": "O 59%, P 41%", "motion": "stretches P–O"}]}, "structure": {"cell": {"a": 9.903, "b": 8.915, "c": 4.987, "beta": 107.14}, "sites": [["V", "4e", 0, 0.1018, 0.25], ["P", "8f", 0.21, 0.4094, 0.2341], ["O", "8f", 0.1314, 0.0757, 0.6728], ["O", "8f", 0.1481, 0.2576, 0.1941], ["O", "8f", 0.1476, 0.4973, 0.4519]], "relaxed_in": "r²SCAN+U (U = 1 eV on V)", "starting_structure": "a calculated one from the Alexandria database"}, "ground_state": {"method": "r²SCAN+U", "program": "dft", "energy_above_hull_meV_per_atom": 16, "magnetic_order": "antiferromagnetic"}, "notes_on_the_results": {"notes": ["The Born charges, as means over directions and each element's atoms, are 2.17 for V, 3.84 for P and −1.64 for O. A line's dipole needn't follow from the mean Born charges, since their principal values run from −3.38 to −0.90 for O.", "The remaining notes are on the crystal's structure and ground state.", "Learned potentials relaxed some other structures of this formula and put them higher, and DFT didn't calculate them, so one may still be lower."]}, "run_times": {"this_property": ["r²SCAN+U finite-difference Γ-point phonons with their ground state (36 atoms, 24 k-points, spin-polarised): 11 min on 16 vCPUs (Intel Xeon).", "r²SCAN+U single point with Berry-phase polarisation, 28 runs (36 atoms, 45 k-points, spin-polarised): 19 to 83 s each on 16 vCPUs, summing to 27 min.", "HSE06 single point (36 atoms, 6 k-points, spin-polarised): 51 s on 16 vCPUs (Intel Xeon).", "HSE06 DFPT permittivity and Born charges with their ground state (36 atoms, 6 k-points, spin-polarised): 9.9 min on 32 vCPUs (Intel Xeon).", "Together these used 16 vCPU-hours."]}}